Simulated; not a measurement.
{"formula": "CaAuGe2", "space_group": "Cmcm", "property": "electric field gradients and quadrupole couplings", "method": {"name": "r²SCAN", "program": "dft", "known_error": "These runs use's own PAW data, which differ from the ground state's."}, "notes": ["The gradients are for atoms at rest. Vzz is the tensor's principal value of largest size. A coupling is the size of eQVzz/h, for the isotope's tabulated quadrupole moment Q (Stone, IAEA, INDC(NDS)-0833, 2021). A site's number counts its element's sites in the structure's order.", "Spin–orbit coupling is left out, which can move the gradients at and beside Au. In our tests it moved some heavy elements' by next to nothing, and Bi's in Bi₂Se₃ by over half."], "caution": "Some of these results are doubtful; see the notes after them.", "values": {"sites": {"Ca": {"Vzz_1e21_V_per_m2": 1.17, "asymmetry": 0.58, "isotope": "43Ca", "quadrupole_coupling_size_MHz": 1.15, "highest_NQR_line_MHz": 0.239}, "Au": {"Vzz_1e21_V_per_m2": -13.3, "asymmetry": 0.04, "Vzz_axis": "along b (towards a neighbouring Ge)", "isotope": "197Au", "quadrupole_coupling_size_MHz": 176, "highest_NQR_line_MHz": 88.2}, "Ge1": {"Vzz_1e21_V_per_m2": 6.02, "asymmetry": 0.08, "isotope": "73Ge", "quadrupole_coupling_size_MHz": 28.5, "highest_NQR_line_MHz": 4.75}, "Ge2": {"Vzz_1e21_V_per_m2": -8.88, "asymmetry": 0.54, "isotope": "73Ge", "quadrupole_coupling_size_MHz": 42.1, "highest_NQR_line_MHz": 6.85}}}, "structure": {"cell": {"a": 4.402, "b": 18.97, "c": 4.099}, "sites": [["Ca", "4c", 0, 0.1013, 0.25], ["Au", "4c", 0, 0.3342, 0.25], ["Ge", "4c", 0, 0.4644, 0.25], ["Ge", "4c", 0, 0.7542, 0.25]], "relaxed_in": "r²SCAN", "starting_structure": "a calculated one from the Alexandria database"}, "ground_state": {"method": "r²SCAN", "program": "dft", "energy_above_hull_meV_per_atom": 104, "magnetic_order": "none"}, "notes_on_the_results": {"notes": ["By Löwdin's projections in the DFT code, Au's d orbitals hold 9.57 electrons, and dxy + dx²−y² − (dxz + dyz)/2 − dz² is +0.03, with z along the axis of Vzz. These counts move charge from anions to cations, so they compare only between sites with like neighbours, and to about 0.03 electron. A positive imbalance makes Vzz more positive, but uneven p orbitals, which aren't counted, often outweigh it.", "The gradient at Au is less sure than the known error says. Those of linear gold(I) were 11 to 38% too small, and those of square-planar gold(III) up to 1.9 mm/s off, most of all where the measured one is near zero.", "At Ca, Ge1 and Ge2, a coarser mesh of k-points may change the gradient by up to a quarter, or by 0.04 × 10²¹ V/m² where it is small."]}, "run_times": {"this_property": ["r²SCAN single point with electric field gradients (8 atoms, 2,520 k-points): 2.7 min on 4 vCPUs (Intel Xeon).", "r²SCAN single point with electric field gradients on a coarser k-mesh as a check (8 atoms, 1,152 k-points): 51 s on 4 vCPUs (Intel Xeon).", "r²SCAN single point (8 atoms, 512 k-points): 31 s on 4 vCPUs (AMD EPYC).", "Together these used 16 vCPU-minutes."]}}